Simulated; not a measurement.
{"formula": "MnCoNiSi", "space_group": "F-43m", "property": "magnetic ground state among collinear orders", "method": {"name": "r²SCAN", "program": "dft", "known_error": "On metals of V to Ni other than oxides and halides in our tests, it told rightly whether a magnet has a net moment or is an antiferromagnet in 82 of 96, made strong magnets' net moments 14% too large on average, and gave moments to 13 of 22 that have no magnetic order. Its competing phases and elements may have used any of our builds. Put on one zero, their energies agreed within 0.13 meV per atom in nine of ten, but about one magnetic run in fifty ended in another state."}, "notes": ["The moments are spins alone, and a site's is that within a sphere whose radius is about 0.4 of its atom's shortest bond.", "Moments that are too large can reverse the polarisation's sign, as they do in iron.", "r²SCAN puts the magnetic metals Cr, Fe and Co too low in energy beside many of their compounds, so one that has been made can seem unstable, most of all where that element is among its competing phases.", "In our tests r²SCAN made most magnetic metals' net moments too large, a few by over half. A weak moment can be several times too large, and even a large one may not be real."], "caution": "Some of these results are doubtful; see the notes after them.", "structure": {"cell": {"a": 5.672}, "sites": [["Mn", "4a", 0, 0, 0], ["Co", "4c", 0.25, 0.25, 0.25], ["Ni", "4d", 0.75, 0.75, 0.75], ["Si", "4b", 0.5, 0.5, 0.5]], "relaxed_in": "r²SCAN", "starting_structure": "a calculated one from the Open Quantum Materials Database"}, "values": {"magnetic_order": "ferromagnetic", "kind_of_order_is_decided_in_this_method": true, "net_moment_μB_per_formula_unit": 5.88, "magnetisation_T": 1.5, "site_moments_μB": {"Mn": 3.55, "Co": 1.53, "Ni": 0.76}, "spin_polarisation_at_fermi_level_percent": -7, "list_of_orders": [{"order": "parallel spins", "energy_meV_per_magnetic_atom": 0}, {"order": "spins opposed in 1/4 of the Co–Mn pairs at 2.45 Å, none of the Mn–Mn pairs at 4.01 Å and half of the Co–Co pairs at 4.01 Å", "energy_meV_per_magnetic_atom": 50}, {"order": "spins opposed in 1/4 of the Co–Mn pairs at 2.45 Å, half of the Mn–Mn pairs at 4.01 Å and none of the Co–Co pairs at 4.01 Å", "energy_meV_per_magnetic_atom": 71}]}, "ground_state": {"method": "r²SCAN", "program": "dft", "energy_above_hull_meV_per_atom": 43}, "notes_on_the_results": {"notes": ["By their coarse meshes of k-points, the list's energies can be several meV off.", "The polarisation is averaged over about 0.1 eV, and is negative since it favours the minority spin.", "This is the lowest state found from ten collinear starts. The list's distances and energies, per Mn or Co or Ni atom, are from rougher runs with fewer k-points, on the structure relaxed from parallel spins. With the two compared states relaxed and with the full k-points, the best other state of short period (spins opposed in 1/4 of the Co–Mn pairs at 2.45 Å, half of Mn–Mn at 4.01 Å and half of Co–Co at 4.01 Å) lies 103 meV per Mn or Co or Ni atom higher. An order that turns over less often, as with two layers up and two down, or unevenly, as with one spin in four, lies closer to parallel spins, at +50 meV per Mn or Co or Ni atom in the rougher runs, but isn't counted as the best other state. At least one more order whose period is longer than the shortest in its direction lies closer too, and isn't counted either. The list leaves out further states, from +96 up.", "It isn't a half-metal: the minority spin has a gap of 0.83 eV, but the Fermi level lies 0.12 eV above it."]}}